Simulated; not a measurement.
{"formula": "Sn5(PO4)6", "space_group": "R-3", "property": "electronic permittivity and Born charges", "method": {"name": "HSE06 perturbation theory, with the ions held, on the structure from r²SCAN", "program": "dft", "known_error": "In our tests of HSE06 on 19 crystals without moments, the electronic permittivity was typically 2% from the measured one, and at worst 35% too low."}, "notes": ["The indices and the reflectance, at normal incidence, hold well below the gap and above the vibrations, and the polarisability is by Clausius and Mossotti's relation. A single permittivity is a mean over directions, and the single index and the reflectance follow from the mean electronic permittivity. The principal indices are listed lowest first, and the birefringence is their spread.", "Tensors have x along a and y in the plane of a and b, and a Born tensor is that of the atom at its site's listed position, with a row for each direction of the field. An element's sites are numbered in the structure's order.", "The values leave out spin–orbit coupling.", "The remaining notes are on the crystal's structure and ground state.", "The gap in r²SCAN is typically 20 to 30% too narrow, by our tests."], "caution": "Some of these results are doubtful; see the notes after them.", "values": {"electronic_permittivity": 2.84, "refractive_index": 1.68, "principal_refractive_indices": [1.674, 1.674, 1.703], "birefringence": 0.029, "reflectance_below_the_gap": 0.065, "electronic_polarisability_Å3_per_formula_unit": 42.5, "electronic_permittivity_tensor": [[2.8, 0, 0], [0, 2.8, 0], [0, 0, 2.9]], "born_charges_e": [{"site": "Sn1", "mean": 3.4, "tensor": [[2.72, -0.12, 0], [0.12, 2.72, 0], [0, 0, 4.74]]}, {"site": "Sn2", "mean": 4.47, "tensor": [[4.03, -0.11, 0], [0.11, 4.03, 0], [0, 0, 5.33]]}, {"site": "Sn3", "mean": 4.45, "tensor": [[4.65, -0.4, 0], [0.4, 4.65, 0], [0, 0, 4.04]]}, {"site": "P", "mean": 3.84, "tensor": [[3.71, 0.55, 0.42], [-0.39, 4.13, -0.23], [0.33, 0.01, 3.68]]}, {"site": "O1", "mean": -1.85, "tensor": [[-1.16, 0.27, -0.51], [0.43, -1.88, 1.07], [-0.5, 0.88, -2.5]]}, {"site": "O2", "mean": -2.0, "tensor": [[-1.93, 1.04, -0.04], [1.12, -2.16, -0.02], [-0.09, 0.1, -1.92]]}, {"site": "O3", "mean": -1.77, "tensor": [[-1.6, 0.67, 0.34], [0.81, -2.4, -0.65], [0.42, -0.73, -1.3]]}, {"site": "O4", "mean": -1.76, "tensor": [[-1.52, 0.27, 0.47], [0.45, -1.89, -0.59], [0.57, -0.48, -1.88]]}]}, "structure": {"cell": {"a": 8.372, "c": 23.196}, "sites": [["Sn", "3a", 0, 0, 0], ["Sn", "6c", 0, 0, 0.1482], ["Sn", "6c", 0, 0, 0.3499], ["P", "18f", 0.0015, 0.2896, 0.7487], ["O", "18f", 0.0082, 0.8012, 0.1935], ["O", "18f", 0.0318, 0.1978, 0.0884], ["O", "18f", 0.0825, 0.225, 0.3999], ["O", "18f", 0.0874, 0.2294, 0.7008]], "relaxed_in": "r²SCAN", "starting_structure": "a guess, made by putting other elements into another crystal's structure, and relaxing or resizing it with learned potentials"}, "ground_state": {"method": "r²SCAN", "program": "dft", "energy_above_hull_meV_per_atom": 0, "magnetic_order": "none"}, "notes_on_the_results": {"notes": ["The structure's stability wasn't tested in HSE06. In r²SCAN a vibration at Γ is imaginary, at 38i cm⁻¹."]}, "run_times": {"this_property": ["HSE06 single point (35 atoms, 9 k-points): 26 s on 16 vCPUs (Intel Xeon).", "HSE06 DFPT permittivity and Born charges with their ground state (35 atoms, 9 k-points, further k-points of its own for the field's response): 3.4 min on 16 vCPUs (Intel Xeon).", "Together these used 61 vCPU-minutes."]}}